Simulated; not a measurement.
{"formula": "Ba8FeNb6O24", "space_group": "C2/m", "property": "Bader charges", "method": {"name": "r²SCAN+U (U = 2.5 eV on Fe), with Bader's analysis of the density", "program": "our DFT code", "known_error": "In our tests on over 100 crystals, our DFT code's and VASP's mean charges of an element differed by 0.01 e in the median, and by about 0.3 e at most, in perchlorates, where our DFT code's match a calculation with all the electrons."}, "notes": ["Sites are numbered by element in the order of the structure's list, and are given only where an element's atoms differ by 0.05 e or more.", "A Bader charge is not an oxidation state: in a salt it's usually smaller, and in an alloy it also counts how the atoms share the space.", "Our own script averages the atoms' charges, and gives any maximum of the density on a bond between two like atoms of a non-metal or metalloid to those atoms.", "The remaining notes are on the crystal's structure and ground state.", "In our tests on oxides, the gap in r²SCAN with a U missed measured ones by 0.5 eV on average, and was about as often too wide as too narrow.", "r²SCAN+U can choose the wrong magnetic order, or give one to a crystal that really has none.", "With a U, an order of the d orbitals can distort a crystal far more than it really does."], "values": {"mean_charges_e": {"Ba": 1.6, "Fe": 1.52, "Nb": 2.79, "O": -1.3}, "charges_of_unlike_sites_e": {"Nb1": 2.75, "Nb2": 2.82, "Nb3": 2.8, "O1": -1.23, "O2": -1.31, "O3": -1.3, "O4": -1.35, "O5": -1.23, "O6": -1.31, "O7": -1.3, "O8": -1.35}, "mean_basin_volumes_Å3": {"Ba": 21.7, "Fe": 9.3, "Nb": 9.1, "O": 13.2}}, "structure": {"cell": {"a": 10.062, "b": 5.812, "c": 18.932, "beta": 90.28}, "sites": [["Ba", "4i", 0.0029, 0, 0.8138], ["Ba", "4i", 0.3301, 0, 0.0619], ["Ba", "4i", 0.3329, 0, 0.456], ["Ba", "4i", 0.3351, 0, 0.6821], ["Fe", "2a", 0, 0, 0], ["Nb", "4i", 0.001, 0, 0.6145], ["Nb", "4i", 0.3311, 0, 0.2539], ["Nb", "4i", 0.3362, 0, 0.878], ["O", "4i", 0.1643, 0, 0.5707], ["O", "4i", 0.1669, 0, 0.3075], ["O", "4i", 0.1771, 0, 0.9333], ["O", "4i", 0.4943, 0, 0.1874], ["O", "8j", 0.0809, 0.2453, 0.4294], ["O", "8j", 0.0828, 0.2601, 0.066], ["O", "8j", 0.0869, 0.2539, 0.6925], ["O", "8j", 0.2467, 0.2482, 0.1875]], "relaxed_in": "r²SCAN+U (U = 2.5 eV on Fe)", "starting_structure": "a calculated one from the Open Quantum Materials Database"}, "ground_state": {"method": "r²SCAN+U", "program": "our DFT code", "energy_above_hull_meV_per_atom": 0, "magnetic_order": "antiferromagnetic"}, "notes_on_the_results": {"notes": ["The remaining notes are on the crystal's structure and ground state.", "The crystal's structure is within 0.1 Å of space group P-3m1.", "The crystal's relaxation began in space group P-3m1 with 39 atoms in the primitive cell, and didn't keep that symmetry."]}, "run_times": {"this_property": ["Our DFT code, r²SCAN+U single point with Bader charges (78 atoms, 48 k-points, spin-polarised): 2.6 min on 32 vCPUs (AMD EPYC)."]}}